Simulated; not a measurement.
{"series": "Ions by the loss of O from SiO(OH)ₙ, in the gas", "what_changes": "the number of OH ligands, n", "about": "These values are gathered from the members' own records, and the series may have further members that aren't given here. A pair of members is compared in the methods that have both. The methods disagree on it if two put it in opposite orders, each by more than any stated margin, and it's otherwise too close to tell if one is within that margin. Signs are counted likewise. A percentage is null where the mean size is within the margin. Agreement between methods doesn't show that they're right.", "quantities": [{"quantity": "the threshold at 0 K of dissociative attachment, with the electron on what is lost, in eV", "methods_and_checks": ["A threshold is the least energy that an electron has to bring for the parts at rest, with no barrier or resonance calculated, and a negative one means that the step gives out energy. Single points in PySCF, in a triple-zeta basis with diffuse functions (quadruple zeta for CCSD(T)), on ωB97X-D3(BJ) structures, with a shared spin–orbit shift and, unless the value is vertical, zero-point energy. A member may never have been made. Each ion has the lowest form that any start reached. Other isomers weren't searched for, and may lie lower. Thresholds of attachment aren't checked against measurements."], "members": [{"member": "e⁻ + SiO → Si + O⁻", "ωB97M-V": 6.78, "PBE0-D3(BJ)": 6.46, "r²SCAN-D4": 6.55, "B2GP-PLYP-D3(BJ)": 6.73, "CCSD(T)": 6.73}, {"member": "e⁻ + SiO(OH) → Si(OH) + O⁻", "ωB97M-V": 4.16, "PBE0-D3(BJ)": 4.22, "r²SCAN-D4": 4.42, "B2GP-PLYP-D3(BJ)": 4.31, "CCSD(T)": 4.26}, {"member": "e⁻ + SiO(OH)2 → Si(OH)2 + O⁻", "ωB97M-V": 4.15, "PBE0-D3(BJ)": 4.24, "r²SCAN-D4": 4.39, "B2GP-PLYP-D3(BJ)": 4.35, "CCSD(T)": 4.32}], "agreement": {"margin": 0.05, "all methods": {"on_each_member's_sign": {"agree": 3, "disagree": 0}, "on_each_pair's_order": {"agree": 2, "disagree": 0, "too_close_to_tell": 1}}, "PBE0-D3(BJ) against ωB97M-V": {"on_each_member's_sign": {"agree": 3, "disagree": 0}, "on_each_pair's_order": {"agree": 2, "disagree": 0, "too_close_to_tell": 1}, "mean_difference": -0.0567, "mean_absolute_difference_as_percent_of_the_mean_size": 3.1, "mean_absolute_difference_in_changes_between_members_as_percent_of_their_mean_size": 15.6}, "r²SCAN-D4 against ωB97M-V": {"on_each_member's_sign": {"agree": 3, "disagree": 0}, "on_each_pair's_order": {"agree": 2, "disagree": 0, "too_close_to_tell": 1}, "mean_difference": 0.09, "mean_absolute_difference_as_percent_of_the_mean_size": 4.8, "mean_absolute_difference_in_changes_between_members_as_percent_of_their_mean_size": 18.6}, "B2GP-PLYP-D3(BJ) against ωB97M-V": {"on_each_member's_sign": {"agree": 3, "disagree": 0}, "on_each_pair's_order": {"agree": 2, "disagree": 0, "too_close_to_tell": 1}, "mean_difference": 0.1, "mean_absolute_difference_as_percent_of_the_mean_size": 2.7, "mean_absolute_difference_in_changes_between_members_as_percent_of_their_mean_size": 9.5}, "CCSD(T) against ωB97M-V": {"on_each_member's_sign": {"agree": 3, "disagree": 0}, "on_each_pair's_order": {"agree": 2, "disagree": 0, "too_close_to_tell": 1}, "mean_difference": 0.0733, "mean_absolute_difference_as_percent_of_the_mean_size": 2.1, "mean_absolute_difference_in_changes_between_members_as_percent_of_their_mean_size": 8.4}}}, {"quantity": "the threshold at 0 K of dissociative ionisation, in eV", "methods_and_checks": ["A threshold is the least energy that an electron has to bring for the parts at rest, with no barrier or resonance calculated, and a negative one means that the step gives out energy. Single points in PySCF, in a triple-zeta basis with diffuse functions (quadruple zeta for CCSD(T)), on ωB97X-D3(BJ) structures, with a shared spin–orbit shift and, unless the value is vertical, zero-point energy. A member may never have been made. Each ion has the lowest form that any start reached. Other isomers weren't searched for, and may lie lower. The check that follows covers only the members that are marked as within it. On 16 measured thresholds of dissociative ionisation (of halomethanes, three hydrides and three carbonyls), ωB97M-V is off by a mean of 0.25 eV (2.1%), which passes the limit of 3% that was set beforehand, as do its trends."], "members": [{"member": "e⁻ + SiO → Si⁺ + O + 2 e⁻", "ωB97M-V": 16.15, "PBE0-D3(BJ)": 16.02, "r²SCAN-D4": 16.33, "B2GP-PLYP-D3(BJ)": 16.11, "CCSD(T)": 16.24}, {"member": "e⁻ + SiO(OH) → Si(OH)⁺ + O + 2 e⁻", "ωB97M-V": 12.06, "PBE0-D3(BJ)": 12.36, "r²SCAN-D4": 12.72, "B2GP-PLYP-D3(BJ)": 12.28, "CCSD(T)": 12.28}, {"member": "e⁻ + SiO(OH)2 → Si(OH)2⁺ + O + 2 e⁻", "ωB97M-V": 14.74, "PBE0-D3(BJ)": 14.55, "r²SCAN-D4": 14.67, "B2GP-PLYP-D3(BJ)": 14.71, "CCSD(T)": 14.86}], "agreement": {"margin": 0.05, "all methods": {"on_each_member's_sign": {"agree": 3, "disagree": 0}, "on_each_pair's_order": {"agree": 3, "disagree": 0}}, "PBE0-D3(BJ) against ωB97M-V": {"on_each_member's_sign": {"agree": 3, "disagree": 0}, "on_each_pair's_order": {"agree": 3, "disagree": 0}, "mean_difference": -0.00667, "mean_absolute_difference_as_percent_of_the_mean_size": 1.4, "mean_absolute_difference_in_changes_between_members_as_percent_of_their_mean_size": 12.0}, "r²SCAN-D4 against ωB97M-V": {"on_each_member's_sign": {"agree": 3, "disagree": 0}, "on_each_pair's_order": {"agree": 3, "disagree": 0}, "mean_difference": 0.257, "mean_absolute_difference_as_percent_of_the_mean_size": 2.1, "mean_absolute_difference_in_changes_between_members_as_percent_of_their_mean_size": 17.8}, "B2GP-PLYP-D3(BJ) against ωB97M-V": {"on_each_member's_sign": {"agree": 3, "disagree": 0}, "on_each_pair's_order": {"agree": 3, "disagree": 0}, "mean_difference": 0.05, "mean_absolute_difference_as_percent_of_the_mean_size": 0.7, "mean_absolute_difference_in_changes_between_members_as_percent_of_their_mean_size": 6.4}, "CCSD(T) against ωB97M-V": {"on_each_member's_sign": {"agree": 3, "disagree": 0}, "on_each_pair's_order": {"agree": 3, "disagree": 0}, "mean_difference": 0.143, "mean_absolute_difference_as_percent_of_the_mean_size": 1.0, "mean_absolute_difference_in_changes_between_members_as_percent_of_their_mean_size": 3.2}}}, {"quantity": "the threshold at 0 K of dissociative attachment, with the electron on what remains, in eV", "methods_and_checks": ["A threshold is the least energy that an electron has to bring for the parts at rest, with no barrier or resonance calculated, and a negative one means that the step gives out energy. Single points in PySCF, in a triple-zeta basis with diffuse functions (quadruple zeta for CCSD(T)), on ωB97X-D3(BJ) structures, with a shared spin–orbit shift and, unless the value is vertical, zero-point energy. A member may never have been made. Each ion has the lowest form that any start reached. Other isomers weren't searched for, and may lie lower. Thresholds of attachment aren't checked against measurements."], "members": [{"member": "e⁻ + SiO → Si⁻ + O", "ωB97M-V": 6.97, "PBE0-D3(BJ)": 6.38, "r²SCAN-D4": 6.52, "B2GP-PLYP-D3(BJ)": 6.85, "CCSD(T)": 6.72}, {"member": "e⁻ + SiO(OH) → Si(OH)⁻ + O", "ωB97M-V": 5.32, "PBE0-D3(BJ)": 5.07, "r²SCAN-D4": 5.33, "B2GP-PLYP-D3(BJ)": 5.35, "CCSD(T)": 5.24}], "agreement": {"margin": 0.05, "all methods": {"on_each_member's_sign": {"agree": 2, "disagree": 0}, "on_each_pair's_order": {"agree": 1, "disagree": 0}}, "PBE0-D3(BJ) against ωB97M-V": {"on_each_member's_sign": {"agree": 2, "disagree": 0}, "on_each_pair's_order": {"agree": 1, "disagree": 0}, "mean_difference": -0.42, "mean_absolute_difference_as_percent_of_the_mean_size": 6.8, "mean_absolute_difference_in_changes_between_members_as_percent_of_their_mean_size": 20.6}, "r²SCAN-D4 against ωB97M-V": {"on_each_member's_sign": {"agree": 2, "disagree": 0}, "on_each_pair's_order": {"agree": 1, "disagree": 0}, "mean_difference": -0.22, "mean_absolute_difference_as_percent_of_the_mean_size": 3.7, "mean_absolute_difference_in_changes_between_members_as_percent_of_their_mean_size": 27.9}, "B2GP-PLYP-D3(BJ) against ωB97M-V": {"on_each_member's_sign": {"agree": 2, "disagree": 0}, "on_each_pair's_order": {"agree": 1, "disagree": 0}, "mean_difference": -0.045, "mean_absolute_difference_as_percent_of_the_mean_size": 1.2, "mean_absolute_difference_in_changes_between_members_as_percent_of_their_mean_size": 9.1}, "CCSD(T) against ωB97M-V": {"on_each_member's_sign": {"agree": 2, "disagree": 0}, "on_each_pair's_order": {"agree": 1, "disagree": 0}, "mean_difference": -0.165, "mean_absolute_difference_as_percent_of_the_mean_size": 2.7, "mean_absolute_difference_in_changes_between_members_as_percent_of_their_mean_size": 10.3}}}]}